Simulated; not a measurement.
{"formula": "PbBiO2At", "space_group": "I4mm", "property": "band gap", "method": {"name": "HSE06, without phonons or spin–orbit coupling, but for the values that name the coupling", "program": "dft", "known_error": "In our tests on ten halides of Tl or Pb, HSE06 without spin–orbit coupling missed the measured gap by 0.3 eV on average, either way."}, "notes": ["The change that spin–orbit coupling makes to the gap is from HSE06 made self-consistent with it.", "In our tests on five halides of Tl or Pb, HSE06's gap with the coupling was 0.4 to 1.0 eV narrower than the measured one.", "Coordinates of k are in the reciprocal axes of the conventional cell.", "The remaining notes are on the crystal's structure and ground state.", "Nearly all the compounds of At from which the hull is built are copies of like elements' compounds, so a missing competing phase is likelier than usual.", "Spin–orbit coupling, left out unless a result names it, is strong in At. In our r²SCAN tests it raised four astatides' formation energies by 0.2 eV per At atom, lowered KAtF₄'s by as much, and narrowed the astatides' gaps by up to 0.9 eV.", "The ground state's two gaps alone don't show whether spin–orbit coupling has inverted the bands."], "values": {"band_gap_eV": 1.85, "gap_type": "indirect", "valence_top_at": "zone-boundary point k = (0.5, 0, 0.5)", "conduction_bottom_at": "Γ", "least_direct_gap_eV": 2.39, "least_direct_gap_at": "zone-boundary point k = (0, 0, 1)", "band_gap_with_spin_orbit_eV": 1.0, "least_direct_gap_with_spin_orbit_eV": 1.06}, "structure": {"cell": {"a": 4.056, "c": 14.26}, "sites": [["Pb", "2a", 0, 0, 0], ["Bi", "2a", 0, 0, 0.3339], ["O", "4b", 0, 0.5, 0.4083], ["At", "2a", 0, 0, 0.6745]], "relaxed_in": "r²SCAN", "starting_structure": "a guess, made by putting other elements into another crystal's structure, with its cell estimated from like compounds, by learned potentials and a fit to DFT's volumes"}, "ground_state": {"method": "r²SCAN", "program": "dft", "energy_above_hull_meV_per_atom": 0, "band_gap_eV": 1.52, "band_gap_with_spin_orbit_eV": 0.71, "magnetic_order": "none"}, "run_times": {"this_property": ["HSE06 single point with band energies, 2 runs (5 atoms): 16 s (72 k-points, bands at 1 k-point) and 28 s (147 k-points, bands at 4 k-points) on 16 vCPUs (Intel Xeon).", "HSE06+SOC single point with band energies (5 atoms, 147 k-points, bands at 3 k-points): 4.5 min on 16 vCPUs (Intel Xeon).", "Together these used 83 vCPU-minutes."]}}